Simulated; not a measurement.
{"formula": "LaZn5Al7", "space_group": "Imm2", "property": "electric field gradients and quadrupole couplings", "method": {"name": "r²SCAN", "program": "dft", "known_error": "In our tests on 74 crystals, 83 quadrupole couplings of various elements lay typically 10% from the measured ones, and within 25% four times in five, though small ones can be far off."}, "notes": ["The gradients are for atoms at rest. Vzz is the tensor's principal value of largest size. A coupling is the size of eQVzz/h, for the isotope's tabulated quadrupole moment Q (Stone, IAEA, INDC(NDS)-0833, 2021). A site's number counts its element's sites in the structure's order."], "caution": "Some of these results are doubtful; see the notes after them.", "structure": {"cell": {"a": 5.19, "b": 9.125, "c": 9.245}, "sites": [["La", "2a", 0, 0, 0], ["Zn", "2b", 0, 0.5, 0.275], ["Zn", "8e", 0.2493, 0.253, 0.2473], ["Al", "2a", 0, 0, 0.3532], ["Al", "2a", 0, 0, 0.6402], ["Al", "2b", 0, 0.5, 0.7188], ["Al", "4d", 0, 0.2778, 0.4977], ["Al", "4d", 0, 0.3555, 0.996]], "relaxed_in": "r²SCAN", "starting_structure": "a calculated one from the Alexandria database"}, "values": {"sites": {"La": {"Vzz_1e21_V_per_m2": 1.02, "asymmetry": 0.77, "isotope": "139La", "quadrupole_coupling_size_MHz": 5.09, "highest_NQR_line_MHz": 1.02}, "Zn1": {"Vzz_1e21_V_per_m2": 1.88, "asymmetry": 0.33, "isotope": "67Zn", "quadrupole_coupling_size_MHz": 5.55, "highest_NQR_line_MHz": 1.63}, "Zn2": {"Vzz_1e21_V_per_m2": 0.54, "asymmetry": 0.52, "isotope": "67Zn", "quadrupole_coupling_size_MHz": 1.59, "highest_NQR_line_MHz": 0.456}, "Al1": {"Vzz_1e21_V_per_m2": -1.38, "asymmetry": 0.9, "Vzz_axis": "along c (towards a neighbouring Al)", "isotope": "27Al", "quadrupole_coupling_size_MHz": 4.89, "highest_NQR_line_MHz": 1.31}, "Al2": {"Vzz_1e21_V_per_m2": 1.37, "asymmetry": 0.57, "Vzz_axis": "along a", "isotope": "27Al", "quadrupole_coupling_size_MHz": 4.86, "highest_NQR_line_MHz": 1.38}, "Al3": {"Vzz_1e21_V_per_m2": -0.72, "asymmetry": 0.27, "Vzz_axis": "along a", "isotope": "27Al", "quadrupole_coupling_size_MHz": 2.57, "highest_NQR_line_MHz": 0.759}, "Al4": {"Vzz_1e21_V_per_m2": -0.81, "asymmetry": 0.49, "Vzz_axis": "along a", "isotope": "27Al", "quadrupole_coupling_size_MHz": 2.88, "highest_NQR_line_MHz": 0.828}, "Al5": {"Vzz_1e21_V_per_m2": -1.64, "asymmetry": 0.41, "Vzz_axis": "towards a neighbouring Al", "isotope": "27Al", "quadrupole_coupling_size_MHz": 5.8, "highest_NQR_line_MHz": 1.69}}}, "ground_state": {"method": "r²SCAN", "program": "dft", "energy_above_hull_meV_per_atom": 64, "magnetic_order": "none"}, "notes_on_the_results": {"notes": ["By Löwdin's projections, Al1's p orbital along the axis of Vzz holds 0.79 electrons, and the two across it 0.77 each on average; Al2's p orbital along the axis of Vzz holds 0.85 electrons, and the two across it 0.87 each on average; Al5's p orbital along the axis of Vzz holds 0.80 electrons, and the two across it 0.81 each on average. These counts move charge from anions to cations, so they compare only between sites with like neighbours, and to about 0.03 electron. In our tests an imbalance of under 0.2 electron followed the gradient poorly.", "At La, Zn1 and Zn2, a coarser mesh of k-points may change the gradient by up to a quarter, or by 0.04 × 10²¹ V/m² where it is small.", "Where the asymmetry is near 1, Vzz's sign and axis say little."]}, "run_times": {"this_property": ["r²SCAN single point with electric field gradients, 2 runs (13 atoms): 15 s (500 k-points) and 17 s (864 k-points) on 16 vCPUs (AMD EPYC).", "r²SCAN single point (13 atoms, 500 k-points): 18 s on 16 vCPUs (AMD EPYC).", "Together these used 13 vCPU-minutes."]}}